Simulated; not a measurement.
{"formula": "Zn3BeSe4", "space_group": "I-42m", "property": "point defect", "of": {"defect": "Li on Zn's site", "site": ["Zn", "2a", 0, 0, 0]}, "method": {"name": "HSE06 supercell at one k-point, with the atoms held where r²SCAN left them after a search in PBEsol, and corrected for its size", "program": "VASP 6.6.1, with our DFT code for the band gap and the permittivities, and pydefect 0.10.1 for the correction"}, "notes": ["Charges from +1 to −1 were calculated, in a supercell of 48 atoms whose images lie 10.4 Å apart. There, at one mean-value k-point, away from Γ, VASP relaxed nine defect structures with PBEsol, and then, with r²SCAN, the best at each charge that the defect held. A relaxation stops, often at its first step in the second functional, once it is predicted to gain under 4 meV more in the first or 8 meV in the second, and that gain is counted. One that runs out of steps may have up to 50 meV left. The size correction (after Kumagai and Oba) uses a static permittivity of 9.0 to 9.1 by axis. Of two sites it is on the one that is lowest at a charge of −1, by 0.10 eV in PBEsol. Its other charges were started only there, and on another site its levels may differ.", "Only the nearest neighbours are listed, so longer bonds may be left out.", "The remaining notes are on the crystal's structure and ground state.", "The gap in r²SCAN is typically 20 to 30% too narrow, by our tests."], "caution": "Some of these results are doubtful; see the notes after them.", "values": {"host_band_gap_eV": 2.98, "stable_charges": [0, -1], "transition_levels": [{"charges": "0/-1", "above_valence_band_eV": 0.09, "below_conduction_band_eV": 2.89, "kind": "shallow acceptor"}]}, "structure": {"cell": {"a": 5.542, "c": 11.049}, "sites": [["Zn", "2a", 0, 0, 0], ["Zn", "4d", 0, 0.5, 0.25], ["Be", "2b", 0, 0, 0.5], ["Se", "8i", 0.2342, 0.2342, 0.3815]], "relaxed_in": "r²SCAN", "starting_structure": "a calculated one from the Alexandria database"}, "ground_state": {"method": "r²SCAN", "program": "our DFT code", "energy_above_hull_meV_per_atom": 10, "magnetic_order": "none"}, "notes_on_the_results": {"notes": ["VASP then ran HSE06 on two of the defect's structures and on the perfect cell, with the atoms held. Those are the states that were stable in r²SCAN or might become so, and the hybrid hasn't tested any other charge. The valence-band top is the perfect cell's highest level, moved by r²SCAN's step from its k-point to the true top, and the gap of 3.0 eV is HSE06's by our DFT code.", "As the Fermi level rises through the gap, the defect's charge goes from 0 to −1. (0/−1) is shallow: no deeper state of its hole was found, and a hydrogen-like model with a calculated band mass of 0.56 free-electron masses binds it by roughly 0.092 eV. No positive state was found to be stable in the gap.", "Counting from the valence-band top, the study from r²SCAN's energies, in the same gap, has (0/−1) shallow, about 0.092 eV from the valence-band top by a hydrogen-like model.", "At a charge of −1, it has 4 Se at 2.49 Å, where Zn had 4 Se at 2.46 Å.", "In HSE06 some of the charge is in a band at a charge of 0, so that state is left out.", "These further numbers aren't settled. A state at a charge of 0 isn't counted, since some of the charge is in a band. If it is counted, then by HSE06's own states, at 0 and −1, (0/−1) lies 0.26 eV above the valence-band top. The energy of so spread a hole depends on the cell. At its one k-point, the perfect crystal's highest filled level lies 0.12 eV below the valence-band top, and the hole gains up to 0.13 eV by exchange with itself.", "A shallow level's depth isn't the hybrid's own, since the model takes its mass and permittivity from the study in r²SCAN. HSE06 often makes so wide a gap too narrow, by a few tenths of an eV or, in the widest, by over 2 eV, so levels may lie further from one edge or both than is given, and one just inside the true gap may be missed."], "on_the_method": {"known_error": "Only two deep acceptors' levels were checked, which were 0.06 and 0.13 eV deeper than measured."}}, "run_times": {"this_property": ["Our DFT code, r²SCAN single point (8 atoms, 75 k-points): 7 s on 4 vCPUs (AMD EPYC).", "Our DFT code, HSE06 single point (8 atoms, 75 k-points): 23 s on 16 vCPUs (AMD EPYC).", "Our DFT code, r²SCAN single point with band energies (8 atoms, 147 k-points, bands at 4 k-points): 8 s on 4 vCPUs (AMD EPYC).", "Our DFT code, r²SCAN DFPT Γ-point phonons, permittivity and Born charges with their ground state (8 atoms, 5×5×5 k-mesh, further k-points of its own for the field's response): 26 s on 16 vCPUs (AMD EPYC).", "pydefect, finite-size charge corrections, 9 runs: 2 to 3 s each on 4 vCPUs (AMD EPYC), summing to 21 s.", "Its runs, timed or not, include those on the perfect crystal, and the semilocal search for the defect's structures."]}}